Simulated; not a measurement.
{"formula": "Mg2Co3P", "space_group": "R-3m", "property": "optical response and colour of a metal", "method": {"name": "r²SCAN", "program": "dft", "known_error": "In our tests on 21 metals, its reflectance near 633 nm missed the measured one by 4 percentage points in the median, but by 19 to 28 in copper, TiN and AuAl₂, and in an earlier test by 38 in VN."}, "notes": ["The spectrum is that of independent particles, without local fields or spin–orbit coupling. The free electrons' damping isn't calculated, but taken as 0.1 eV. The transitions between bands are smeared by 0.1 eV, and their lifetimes, which would smooth peaks and dips, are left out.", "A reflectance is a flat surface's at normal incidence, and the colour is that of its mirror reflection in daylight. They and ε are means over polarisations. The film is free-standing and has that mean ε, and the sunlight is AM1.5G. The sphere is far smaller than the wavelength, and a value for a range is a mean over photon energy.", "These are the figures of the magnetic order that is given, and can change much with that order. The plasma energy and colour can be far off if the moments are false.", "The lowest plasmon is taken as the first energy at which ε₁ rises through zero with an ε₂ under 2, or under 5 if that zero is sharp. The strongest peak of energy loss can lie far higher. Over 8 eV ε₁ often grazes zero, so the plasmon can be many eV wide, and another zero could have counted. Its energy hasn't been tested against measurement.", "The remaining notes are on the crystal's structure and ground state.", "r²SCAN puts the magnetic metals Cr, Fe and Co too low in energy beside many of their compounds, so one that has been made can seem unstable, most of all where that element is among its competing phases.", "r²SCAN can give a metal moments that are too large, or that the real one lacks, and can choose the wrong order."], "values": {"unscreened_plasma_energy_of_free_electrons_eV": 3.39, "least_unscreened_plasma_energy_over_polarisations_eV": 2.54, "polarisation_of_plasmon_and_onset": "along c", "lowest_plasmon_eV": 18.8, "interband_onset_eV": null, "reflectance_percent": {"450 nm": 52, "550 nm": 60, "633 nm": 63, "650 nm": 63}, "permittivity_at_633_nm": {"ε1": -8.5, "ε2": 23}, "interband_ε2": {"0.5 eV": 36, "0.75 eV": 27, "1 eV": 42, "1.25 eV": 48, "1.5 eV": 35, "2 eV": 22, "3 eV": 9.7, "5 eV": 7.5}, "plasmonic_quality_−ε1/ε2_at_633_nm": 0.37, "colour_CIELAB": {"L*": 82, "a*": 0, "b*": 7, "C*": 7}, "sunlight_absorbed_by_an_opaque_piece_percent": 40, "daylight_through_a_10_nm_film_percent": 24, "width_of_hyperbolic_range_eV": 0.0, "absorption_of_a_small_sphere_in_water_um2_per_um3": {"400 to 700 nm": 18, "700 to 1350 nm": 3.6}, "mean_interband_ε2_from_800_to_2500_nm": 38}, "structure": {"cell": {"a": 4.912, "c": 10.821}, "sites": [["Mg", "6c", 0, 0, 0.3758], ["Co", "9d", 0.5, 0, 0.5], ["P", "3a", 0, 0, 0]], "relaxed_in": "r²SCAN", "starting_structure": "a calculated one from the Alexandria database"}, "ground_state": {"method": "r²SCAN", "program": "dft", "energy_above_hull_meV_per_atom": 89, "magnetic_order": "ferromagnetic"}, "notes_on_the_results": {"notes": ["The free electrons' plasma energy is 3.39 eV (2.5 across c and 4.7 along c). The plasmon is given for light polarised along c, where the crystal conducts best. That polarisation's ε₁ first rises through zero at 0.81 eV, but with an ε₂ of 48 that is too damped to count as a plasmon. The lowest zero that is sharp, or has little loss, is the plasmon at 18.80 eV.", "Up to 8 eV, the mean ε₂ of the transitions between bands has local peaks of 49 at 1.2 eV and 8.0 at 4.9 eV. For light polarised along c, the ε₂ of the transitions between bands is already over 1 at 0.3 eV, the lowest energy that is looked at, so no onset is given. A clear window, in which it stays under 1 just above the plasmon, is looked for only where the plasmon lies under 5 eV.", "At 633 nm, by axis, ε is −3.6 + 22i across c and −18 + 25i along c. Depending on the polarisation, it reflects 58% across c and 73% along c, a contrast of 14 points by the unrounded values.", "Between 0.5 and 5 eV, a small sphere of it in water absorbs with its most prominent peak at 4.20 eV, where its cross-section for each volume is 59 μm² per μm³ and ε is −3.1 + 5.7i for the polarisation that absorbs most. The sphere's plasmon needs ε₁ near −3.5 and a small ε₂.", "From 4.09 eV to 5.11 eV, ε₁ is negative for one polarisation and positive for another, and that is the widest of several such stretches. But to count as hyperbolic it has to be larger in size than ε₂ in both, and no such range is 0.05 eV wide. Within that stretch it comes nearest at 4.39 eV, where ε is 2.5 + 6.3i across c and −2.0 + 5.0i along c."]}, "run_times": {"this_property": ["r²SCAN single point with independent-particle optics (6 atoms, 1,400 k-points, 80 bands, k·p interpolation between the k-points, spin-polarised): 2.4 min on 4 vCPUs (AMD EPYC)."]}}